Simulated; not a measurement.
{"formula": "Tl3AgS2", "space_group": "C2/m", "property": "Bader charges", "method": {"name": "r²SCAN+rVV10, with Bader's analysis of the density", "program": "our DFT code", "known_error": "In our tests on over 100 crystals, our DFT code's and VASP's mean charges of an element differed by 0.01 e in the median, and by about 0.3 e at most, in perchlorates, where our DFT code's match a calculation with all the electrons."}, "notes": ["A Bader charge is not an oxidation state: in a salt it's usually smaller, and in an alloy it also counts how the atoms share the space.", "Our own script averages the atoms' charges, and gives any maximum of the density on a bond between two like atoms of a non-metal or metalloid to those atoms.", "The values leave out spin–orbit coupling.", "The remaining notes are on the crystal's structure and ground state.", "r²SCAN+rVV10 puts Cu's and Ag's filled d levels too high, so such a compound's gap is typically 0.6 to 1.1 eV too narrow, and can close."], "structure": {"cell": {"a": 16.779, "b": 4.042, "c": 11.495, "beta": 122.86}, "sites": [["Tl", "4i", 0.0513, 0, 0.2355], ["Tl", "4i", 0.233, 0, 0.6394], ["Tl", "4i", 0.3532, 0, -0.0058], ["Ag", "4i", 0.4249, 0, 0.3529], ["S", "4i", 0.1469, 0, 0.822], ["S", "4i", 0.3925, 0, 0.5512]], "relaxed_in": "r²SCAN+rVV10", "starting_structure": "a calculated one from the Alexandria database"}, "values": {"mean_charges_e": {"Tl": 0.49, "Ag": 0.38, "S": -0.92}, "mean_basin_volumes_Å3": {"Tl": 31.1, "Ag": 20.6, "S": 24.8}}, "ground_state": {"method": "r²SCAN+rVV10", "program": "our DFT code", "energy_above_hull_meV_per_atom": 38, "magnetic_order": "none"}, "notes_on_the_results": {"notes": ["The remaining notes are on the crystal's structure and ground state.", "Another structure of this formula, one built by analogy with a form of Tl₃AgTe₂, in space group P2_1/c, lies 15 meV per atom below the crystal."]}, "run_times": {"this_property": ["Our DFT code, r²SCAN+rVV10 single point with Bader charges (12 atoms, 135 k-points): 15 s on 16 vCPUs (Intel Xeon)."]}}